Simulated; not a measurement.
{"formula": "YVO4", "space_group": "I4_1/amd", "property": "relaxed structure and ground state", "method": {"name": "RPBE", "program": "dft", "in_general": "The crystal is relaxed with density functional theory in a plane-wave PAW code, using RPBE, a GGA functional, with spin. DFT starts from a learned potential's guess (PET-MAD or PET-OMat) where that lies near the starting structure, and from the starting structure too where the guess goes far. A few collinear magnetic orders are tried wherever a moment survives, and the relaxation keeps the starting symmetry unless such an order lowers it. All this is at 0 K, for perfectly ordered crystals, without zero-point energy, spin–orbit coupling, a Hubbard U or long-range dispersion forces."}, "structure": {"origin_choice": 2, "cell": {"a": 7.27, "c": 6.358}, "sites": [["Y", "4a", 0, 0.75, 0.125], ["V", "4b", 0, 0.25, 0.375], ["O", "16h", 0, 0.067, 0.2016]], "relaxed_in": "RPBE", "starting_structure": "a measured one from the Crystallography Open Database", "before_relaxation": {"space_group": "I4_1/amd", "origin_choice": 2, "cell": {"a": 7.118, "c": 6.289}, "sites": [["Y", "4a", 0, 0.75, 0.125], ["V", "4b", 0, 0.25, 0.375], ["O", "16h", 0, 0.0658, 0.2008]]}}, "values": {"volume_Å3_per_atom": 14.0, "density_g_per_cm3": 4.03, "formation_energy_eV_per_atom": -2.907, "band_gap_eV": 2.92, "least_direct_gap_eV": 2.92, "magnetic_order": "none"}, "measured": ["Measured at an unlisted temperature: a = 7.118 Å and c = 6.289 Å (Chakoumakos et al., Journal of Solid State Chemistry, 1994; COD 9009764). The relaxed volume is 5.5% larger. In the measured cell, the relaxed fractional coordinates put every atom within 0.01 Å of its measured place."], "notes_on_the_results": {"notes": ["Relaxed YVO₄: space group I4_1/amd, 12 atoms in the primitive cell, 14.00 Å³ per atom, 4.03 g/cm³", "Neighbours: Y has 8 O (4 at 2.36 and 4 at 2.47 Å) [distorted YO₈ triangular dodecahedron]. V has 4 O at 1.73 Å [VO₄ tetrahedron, angles 101 to 114°]. O has 1 V at 1.73 Å and 2 Y at 2.36 and 2.47 Å. The shortest Y–V distance is 3.18 Å, Y–Y 3.97 Å and V–V 3.97 Å.", "Formation energy: −2.907 eV per atom, from hcp Y (space group P6_3/mmc), bcc V (space group Im-3m) and O₂ molecules.", "Magnetism: no moments survive from a start with parallel spins.", "Band gap (RPBE): 2.92 eV, direct, at Γ."]}, "run_times": {"this_calculation": ["RPBE single point, 2 runs (12 atoms): 4 s (4×4×4 k-mesh, spin-polarised) and 7 s (6×6×6 k-mesh) on 4 vCPUs.", "RPBE relaxation (12 atoms, 4×4×4 k-mesh, 7 steps): 21 s on 4 vCPUs (AMD EPYC).", "RPBE single point with band energies, 2 runs (12 atoms, 4×4×4 k-mesh): 2 s (bands at 9 k-points) and 10 s (bands at 60 k-points) on 4 vCPUs.", "Together these used 2.9 vCPU-minutes."]}}